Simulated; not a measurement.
{"property": "core-level binding energies and their shifts (XPS)", "surface": "bare Ge(100), with buckled dimers (p(2×2))", "species": "What this step leaves on the surface.", "step": "Dissociative adsorption, on bare Ge(100), with buckled dimers (p(2×2)): SiH₂(NEt₂)₂ dissociates at its bond to NEt₂", "equation": "SiH₂(NEt₂)₂ → SiH₂(NEt₂)* + NEt₂*", "notation": "A star marks what is bound to the surface. NEt₂ is diethylamido.", "molecules": ["SiH₂(NEt₂)₂, bis(diethylamino)silane (BDEAS)"], "structure_from": "r²SCAN+rVV10 in our DFT code relaxed it, after a search with a learned potential. In that functional the step's energy is -1.54 eV, where a negative one is downhill. That doesn't show that the step occurs, and the product may have lower forms.", "series": ["Core levels after a step on several surfaces: SiH₂(NEt₂)₂ dissociates at its bond to NEt₂, changing the surface", "Core levels after a step on bare Ge(100), with buckled dimers (p(2×2)): SiH₂L₂ dissociates at its bond to L, changing the ligand L"], "slab": "The slab was cut from the bulk crystal, with 7 atomic layers and an H-capped back. The lowest 2 layers and their H are held. Here its cell has 56 Ge, 38 H, Si, 8 C and 2 N in all, on 1.28 nm², which makes 0.78 of the added species per nm². The p(2×2) buckling stands in for the real face's closely related c(4×2).", "definition": "A binding energy is the energy that takes one electron out of that atom's core shell, with the other electrons relaxed and the nuclei held, as in the main line of an X-ray photoelectron spectrum (XPS). It counts from the clean face's vacuum level, with the substrate's own lines held where they are on the clean face, as spectra are aligned in practice. A measured spectrum counts from the sample's Fermi level, and so lies several eV lower, so it's the distances between the lines here, the substrate's included, that compare with one. A shift is this line less the other, so that a positive one is a higher binding energy. Its initial-state part is the change in the depth of the shell's Kohn–Sham level without a hole, and its final-state part is the rest, which is negative where the hole is better screened. Satellites, multiplets and vibrations are left out.", "method": "Plane-wave PAW DFT in VASP 6.6.1, in r²SCAN, HSE06 and PBEsol, all on that one structure, with a cutoff of 450 eV, real-space projectors, Gaussian smearing of 0.05 eV, a shifted 2×2 mesh, and the Coulomb kernel cut off across the vacuum. The PAW files are Ge_d, H, Si_GW, C and N_GW. Each energy is the difference of two self-consistent total energies, with and without the hole (ΔSCF). The hole is spherical and has no spin, and the rest of the core is frozen. The runs have no spin. The electron leaves the slab. Our own classical correction turns the thin slab, with a hole in every cell, into a thick solid with one hole. It treats the hole as a charge in a layered dielectric (after Komsa and Pasquarello, Phys. Rev. Lett. 110, 095505, 2013), whose permittivity is the slab's own answer to a field in r²SCAN. With a hole the bands' fillings are held, with few or no empty bands, so VASP's warnings of too few bands and of their order are expected. The energy is minimised until a step gains under 3 meV, or for at most 16 steps (twice, if those still gain over 30), in PBEsol from the ground state's orbitals, and then in each other functional from the last one's. That aims at the state which grows out of the ground state, though where the hole pulls an empty level down, electrons can drift into it. Ge's 3d shell is in the valence, so a hole in its 3p shell stands in for one in 3d. HSE06 took one point of that mesh, plus r²SCAN's change from there to the whole mesh. Charges are Bader's, from critic2, and count the hole's own. They're only a rough guide to a shift, since a hole makes its atom's basin swell, and the border between two atoms of one element moves easily. So a species' gain of Bader electrons overstates what the hole draws from the slab, most of all where its atom is bonded to the surface. A bond here is a distance within about 0.4 Å of the sum of two covalent radii. For H that is 0.3 Å, so a line's fragment may be named without an H that bridges to the surface.", "scale": "The calculation gives only differences, so each functional is made to match one measured line of each element, which no shift depends on: Si 2p3/2 at 107.1 eV in SiH4 gas (our estimate from the 107.3 eV that Ozaki et al., 2016 give for Si 2p, which we take for the doublet's centre); N 1s at 405.52 eV in NH3 gas (as given by Jana and Herbert, 2023); C 1s at 290.84 eV in CH4 gas (as given by Wang and Chong, 2025); Ge 3d5/2 at 36.85 eV in GeH4 gas (our estimate from the unresolved doublet's 36.9 eV in Perry and Jolly, 1973, on a later calibration).", "known_errors": "Our lab check was on bare and ended faces of Si, Ge, diamond and SiC, small organic molecules on Si and Ge, and bare III–V faces. r²SCAN missed 31 measured shifts between two lines of one element in one sample by 0.12 eV on average, or 25% of their mean size (HSE06 by 0.12 eV and PBEsol by 0.14 eV), and by 0.6 at most, and had the right sign in 24 of the 25 of 0.2 eV or more. It missed 6 distances between lines of unlike elements by 0.17 eV on average, or 0.06% (HSE06 by 0.16 eV and PBEsol by 0.24 eV), and by 0.3 at most. In a change of those from one species or surface to another it missed by 0.23 eV, or 25% of the changes' mean size. That met our own marks. It had no case like this one, with such a species on this sort of substrate, so these values' errors may be larger. On the molecules by which we chose the PAW files, r²SCAN's shifts differed on average from those of all-electron PySCF, whose whole core relaxes, by 0.18 eV for Si (7%; 6 molecules; 0.11 eV in the final-state part alone), 0.04 eV for N (1%; 8 molecules; 0.02 eV in the final-state part alone), 0.05 eV for C (1%; 10 molecules; 0.03 eV in the final-state part alone) and 0.04 eV for Ge (1%; 5 molecules; 0.10 eV in the final-state part alone). In tests on a few insulators and semiconductors, a line moved by 0.03 eV on average and 0.16 at most with the holes twice as far apart, at the same coverage (21 holes, in PBEsol); by 0.03 eV on average and 0.10 at most with a thicker slab (9 holes, in PBEsol); by 0.01 eV on average and 0.08 at most with a finer k-mesh (15 holes, in PBEsol); by 0.03 eV on average and 0.13 at most with a cutoff of 600 eV and exact projectors (9 holes, in r²SCAN). No shift of a surface species from a free molecule was checked against measurements, and such a one also has the error of the face's vacuum level. The lines are for this coverage, and include the field of the species in the other cells. In three PBEsol tests outside metals, a quarter of the coverage moved a line by 0.14 to 0.37 eV, or 14 to 27% of the species' change to the vacuum level. A line also depends on its structure: bonds 0.02 Å shorter moved one molecule's Hf 4f by 0.22 eV.", "substrate": {"about": "Its own lines are of a hole on one atom near the clean slab's middle, which is only 4 Å under its outermost atoms, moved by their initial-state shifts to the mean of that element's atoms there.", "binding_energy_eV": {"Ge 3d5/2": {"r²SCAN": 33.8, "HSE06": 33.82, "PBEsol": 33.82}}, "standard_deviation_of_those_atoms'_levels_in_r²SCAN_eV": {"Ge": 0.07}, "electronic_permittivity_in_the_slab's_middle_in_r²SCAN": 15.8, "change_of_the_vacuum_level_from_the_clean_face's_in_r²SCAN_eV": -0.54}, "lines": [{"line": "Si 2p3/2", "atom": "Si1", "which_is": "Si in C4H12NSi, bonded to 2 H and N, and to Ge of the surface", "atoms_like_it_with_itself": 1, "bond_lengths_ang": {"H": [1.48, 1.49], "N": [1.72], "surface Ge": [2.41]}, "height_over_the_clean_face's_outermost_heavy_atom_ang": 2.0, "binding_energy_eV": {"r²SCAN": 104.94, "HSE06": 104.92, "PBEsol": 104.92}, "shifts": [{"from": "free SiH2(NEt2)2's Si bonded to 2 H and 2 N", "eV": {"r²SCAN": -1.18, "HSE06": -1.24, "PBEsol": -1.14}, "initial-state_part_in_r²SCAN_eV": 0.9, "final-state_part_in_r²SCAN_eV": -2.08}], "in_r²SCAN": {"bader_charge_without_and_with_the_hole_e": [2.29, 1.5], "species'_gain_of_bader_electrons_with_the_hole": 0.73, "correction_for_the_hole's_images_already_included_eV": 2.65}}, {"line": "N 1s", "atom": "N2", "which_is": "N in C4H10N, bonded to 2 C, and to Ge of the surface", "atoms_like_it_with_itself": 1, "bond_lengths_ang": {"C": [1.46, 1.46], "surface Ge": [1.87]}, "height_over_the_clean_face's_outermost_heavy_atom_ang": 1.4, "binding_energy_eV": {"r²SCAN": 402.45, "HSE06": 402.43, "PBEsol": 402.58}, "shifts": [{"from": "free SiH2(NEt2)2's N bonded to 2 C and Si", "eV": {"r²SCAN": -1.09, "HSE06": -1.14, "PBEsol": -1.13}, "initial-state_part_in_r²SCAN_eV": 1.12, "final-state_part_in_r²SCAN_eV": -2.21}], "in_r²SCAN": {"bader_charge_without_and_with_the_hole_e": [-1.24, -1.19], "species'_gain_of_bader_electrons_with_the_hole": 0.35, "correction_for_the_hole's_images_already_included_eV": 2.59}}, {"line": "C 1s", "atom": "C3", "which_is": "C in C4H10N, bonded to 2 H, N and C", "atoms_like_it_with_itself": 2, "bond_lengths_ang": {"H": [1.09, 1.1], "N": [1.46], "C": [1.53]}, "height_over_the_clean_face's_outermost_heavy_atom_ang": 1.7, "binding_energy_eV": {"r²SCAN": 290.17, "HSE06": 290.15, "PBEsol": 290.13}, "shifts": [{"from": "free SiH2(NEt2)2's C bonded to 2 H, N and C", "eV": {"r²SCAN": -0.99, "HSE06": -1.05, "PBEsol": -1.05}, "initial-state_part_in_r²SCAN_eV": 0.67, "final-state_part_in_r²SCAN_eV": -1.66}], "in_r²SCAN": {"bader_charge_without_and_with_the_hole_e": [0.38, -0.73], "species'_gain_of_bader_electrons_with_the_hole": 0.2, "correction_for_the_hole's_images_already_included_eV": 2.67}}, {"line": "N 1s", "atom": "N4", "which_is": "N in C4H12NSi, bonded to 2 C and Si", "atoms_like_it_with_itself": 1, "bond_lengths_ang": {"C": [1.46, 1.46], "Si": [1.72]}, "height_over_the_clean_face's_outermost_heavy_atom_ang": 2.5, "binding_energy_eV": {"r²SCAN": 402.81, "HSE06": 402.76, "PBEsol": 402.94}, "shifts": [{"from": "free SiH2(NEt2)2's N bonded to 2 C and Si", "eV": {"r²SCAN": -0.73, "HSE06": -0.81, "PBEsol": -0.77}, "initial-state_part_in_r²SCAN_eV": 0.84, "final-state_part_in_r²SCAN_eV": -1.57}], "in_r²SCAN": {"bader_charge_without_and_with_the_hole_e": [-1.56, -1.34], "species'_gain_of_bader_electrons_with_the_hole": 0.39, "correction_for_the_hole's_images_already_included_eV": 2.79}}, {"line": "C 1s", "atom": "C5", "which_is": "C in C4H10N, bonded to 3 H and C", "atoms_like_it_with_itself": 2, "bond_lengths_ang": {"H": [1.09, 1.09, 1.09], "C": [1.52]}, "height_over_the_clean_face's_outermost_heavy_atom_ang": 3.4, "binding_energy_eV": {"r²SCAN": 289.64, "HSE06": 289.59, "PBEsol": 289.63}, "shifts": [{"from": "free SiH2(NEt2)2's C bonded to 3 H and C", "eV": {"r²SCAN": -0.56, "HSE06": -0.62, "PBEsol": -0.6}, "initial-state_part_in_r²SCAN_eV": 0.73, "final-state_part_in_r²SCAN_eV": -1.29}], "in_r²SCAN": {"bader_charge_without_and_with_the_hole_e": [-0.02, -1.09], "species'_gain_of_bader_electrons_with_the_hole": 0.26, "correction_for_the_hole's_images_already_included_eV": 3.01}}, {"line": "C 1s", "atom": "C6", "which_is": "C in C4H12NSi, bonded to 2 H, N and C", "atoms_like_it_with_itself": 2, "bond_lengths_ang": {"H": [1.1, 1.1], "N": [1.46], "C": [1.52]}, "height_over_the_clean_face's_outermost_heavy_atom_ang": 2.9, "binding_energy_eV": {"r²SCAN": 290.3, "HSE06": 290.26, "PBEsol": 290.29}, "shifts": [{"from": "free SiH2(NEt2)2's C bonded to 2 H, N and C", "eV": {"r²SCAN": -0.86, "HSE06": -0.93, "PBEsol": -0.9}, "initial-state_part_in_r²SCAN_eV": 0.58, "final-state_part_in_r²SCAN_eV": -1.44}], "in_r²SCAN": {"bader_charge_without_and_with_the_hole_e": [0.39, -0.76], "species'_gain_of_bader_electrons_with_the_hole": 0.24, "correction_for_the_hole's_images_already_included_eV": 2.87}}, {"line": "C 1s", "atom": "C7", "which_is": "C in C4H12NSi, bonded to 3 H and C", "atoms_like_it_with_itself": 2, "bond_lengths_ang": {"H": [1.09, 1.09, 1.09], "C": [1.53]}, "height_over_the_clean_face's_outermost_heavy_atom_ang": 2.0, "binding_energy_eV": {"r²SCAN": 289.14, "HSE06": 289.12, "PBEsol": 289.11}, "shifts": [{"from": "free SiH2(NEt2)2's C bonded to 3 H and C", "eV": {"r²SCAN": -1.06, "HSE06": -1.09, "PBEsol": -1.12}, "initial-state_part_in_r²SCAN_eV": 0.57, "final-state_part_in_r²SCAN_eV": -1.63}], "in_r²SCAN": {"bader_charge_without_and_with_the_hole_e": [0.02, -1.12], "species'_gain_of_bader_electrons_with_the_hole": 0.16, "range_of_the_like_atoms'_initial-state_shifts_from_this_one_eV": [0.0, 0.11], "correction_for_the_hole's_images_already_included_eV": 2.73}}, {"line": "Ge 3d5/2", "atom": "Ge8", "which_is": "surface Ge bonded to 3 Ge, and to Si of the species", "atoms_like_it_with_itself": 1, "bond_lengths_ang": {"Ge": [2.47, 2.47, 2.5], "species Si": [2.41]}, "height_over_the_clean_face's_outermost_heavy_atom_ang": -0.4, "binding_energy_eV": {"r²SCAN": 33.52, "HSE06": 33.56, "PBEsol": 33.57}, "shifts": [{"from": "the substrate's own line", "eV": {"r²SCAN": -0.28, "HSE06": -0.26, "PBEsol": -0.25}, "initial-state_part_in_r²SCAN_eV": -0.36, "final-state_part_in_r²SCAN_eV": 0.08}], "in_r²SCAN": {"bader_charge_without_and_with_the_hole_e": [-0.19, -0.63], "correction_for_the_hole's_images_already_included_eV": 2.39}}, {"line": "Ge 3d5/2", "atom": "Ge9", "which_is": "surface Ge bonded to 3 Ge, and to N of the species", "atoms_like_it_with_itself": 1, "bond_lengths_ang": {"Ge": [2.46, 2.49, 2.5], "species N": [1.87]}, "height_over_the_clean_face's_outermost_heavy_atom_ang": -0.4, "binding_energy_eV": {"r²SCAN": 34.11, "HSE06": 34.16, "PBEsol": 34.1}, "shifts": [{"from": "the substrate's own line", "eV": {"r²SCAN": 0.31, "HSE06": 0.33, "PBEsol": 0.27}, "initial-state_part_in_r²SCAN_eV": 0.12, "final-state_part_in_r²SCAN_eV": 0.19}], "in_r²SCAN": {"bader_charge_without_and_with_the_hole_e": [0.56, 0.32], "correction_for_the_hole's_images_already_included_eV": 2.4}}], "agreement_of_the_functionals": {"shifts_whose_sign_they_agree_on": 9, "shifts_whose_sign_they_disagree_on": 0, "their_mean_span": "0.06 eV, or 8% of the shifts' mean size"}, "clean_face's_top_atoms'_binding_energies_in_r²SCAN_eV": ["Ge bonded to 3 Ge, 0.0 Å deep: 33.29", "Ge bonded to 4 Ge, 1.6 Å deep: 33.65", "Ge bonded to 3 Ge, 0.8 Å deep: 33.86"], "structure": {"about": "In Å, with z along the outward normal. The atoms with lines are numbered, and the rest of the species and the slab's nearest atoms follow.", "cell_ang": [[11.313, 0.0, 0.0], [0.0, 11.313, 0.0], [0.0, 0.0, 24.0]], "atoms": ["Si1 0.00 0.00 0.00", "N2 2.19 -2.67 -0.64", "C3 3.58 -2.92 -0.29", "N4 -0.88 1.37 0.54", "C5 1.27 -3.69 1.44", "C6 -2.30 1.36 0.85", "C7 -0.42 3.77 -0.01", "Ge8 0.02 -0.45 -2.36", "Ge9 1.80 -2.21 -2.41", "H -0.47 -1.24 0.67", "H 1.42 0.26 0.34", "C -3.08 0.31 0.07", "C -0.19 2.59 0.93", "H -2.96 0.46 -1.01", "H -2.77 -0.71 0.31", "H -4.15 0.40 0.29", "H -2.72 2.34 0.61", "H -2.45 1.20 1.93", "H -0.50 2.87 1.95", "H 0.89 2.39 0.98", "H -1.47 4.04 -0.08", "H -0.07 3.52 -1.02", "H 0.14 4.64 0.33", "C 1.22 -3.61 -0.08", "C 4.11 -4.28 -0.71", "H 1.19 -2.70 1.88", "H 2.20 -4.15 1.79", "H 0.44 -4.30 1.80", "H 1.33 -4.62 -0.51", "H 0.22 -3.26 -0.38", "H 4.19 -2.13 -0.74", "H 3.69 -2.80 0.80", "H 3.59 -5.11 -0.21", "H 3.99 -4.41 -1.79", "H 5.18 -4.36 -0.48", "Ge 3.74 -1.36 -3.66", "Ge -1.83 -1.55 -3.57", "Ge 1.12 1.39 -3.60", "Ge 0.93 -4.16 -3.68", "Ge -5.40 -6.34 -2.88", "Ge -3.73 -8.01 -2.04", "Ge 2.80 2.42 -2.01", "Ge -1.19 -4.97 -2.82", "Ge 6.68 1.58 -3.62", "Ge -2.01 -7.11 -3.63", "Ge -7.54 -7.22 -3.63", "Ge -4.50 -4.21 -3.64", "Ge -2.84 -3.25 -2.00", "Ge 4.53 0.78 -2.80"]}, "run_times": ["the ground state of a slab in VASP, in PBEsol and then r²SCAN, with its answer to a field (105 atoms): 1,811 s on 16 vCPUs (AMD EPYC).", "the ground state of a slab in VASP, in PBEsol and then r²SCAN and then HSE06 (105 atoms): 3,161 s on 16 vCPUs (Intel Xeon).", "a core hole of a slab in VASP, in PBEsol and then r²SCAN, 9 runs (105 atoms): 576 to 987 s each on 16 vCPUs (AMD EPYC, Intel Xeon).", "a core hole of a slab in VASP, in PBEsol and then r²SCAN and then HSE06, 9 runs (105 atoms): 1,303 to 2,624 s each on 16 vCPUs (AMD EPYC, Intel Xeon)."]}